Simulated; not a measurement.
{"reaction": "[Sb(OH)₆]⁻ + Cl⁻ + H⁺ ⇌ [SbCl(OH)₅]⁻ + H₂O", "what": "Exchange of hydroxide, oxide or water for Cl⁻, and a proton, to give Sb(V) with 1 × chloride, at a net charge of −1", "ligand": {"name": "chloride", "as_a_neutral_molecule": "HCl", "SMILES_without_its_movable_protons,_and_with_its_donors_numbered": "[Cl-:1]"}, "about": "An equilibrium in water at 25 °C and infinite dilution, of the sort that decides what wet etches, cleans and polishes dissolve and keep in solution. A complex here has one central atom, and is given in its lowest form found, with whatever number of bound waters that has. Ions and ligands are crossed to fill series, so many of these species would really precipitate, polymerise or react further, or form too slowly to be seen, and none of that is considered.", "series": ["Exchange of hydroxide, oxide or water for Cl⁻, and a proton, to give M(V) with 1 × chloride, at a net charge of −1", "Exchange of hydroxide, oxide or water for L, with a charge of −1, and a proton, to give Sb(V) with 1 × L, at a net charge of −1", "Exchange of hydroxide, oxide or water for Cl⁻, and a proton, to give Sb(V) with n × chloride, at a net charge of −1", "Exchange of hydroxide, oxide or water for Cl⁻, and a proton, to give Sb(V) with 1 × chloride, at a net charge of q"], "method": {"solvent": "There are two models of the water, both inside a continuum. The fuller one gives each solute 12 explicit outer waters, beyond any that are bound to its centre. The other has no outer waters. The continuum has no hydrogen bonds, and hydrates small or highly charged ions too weakly, so without outer waters a reaction that neutralises charge is often too favourable by many powers of ten.", "structures": "The learned potential OrbMol-v2, with a cheap continuum and corrections from DFT, searched the number of bound waters, the donors, the protons' places, the shape and the conformation. The lowest forms were then relaxed in B3LYP-D4 by PySCF, in C-PCM water with SMD's radii, with def2-SVP on H to F, def2-TZVP on heavier atoms (less the main groups' f functions), and diffuse functions on N, chalcogens and halogens. They were ranked by their free energy in ωB97M-V, the main method, less 8 kJ/mol for each bound water, which is our estimate of its gain from outer waters. The lowest was given outer waters, as were any close second and any likely form with one or two more bound waters, which may last only among outer ones. The lowest of those was then taken, by that method and the potential's vibrations, or by DFT's own where those were in doubt. It's used in every method. The model with no outer waters uses the form from which that cluster was begun, which needn't be its own lowest. Except under its clusters, a species is described below as it is with no outer waters.", "outer_waters": "The learned potential searched about 250 arrangements of the outer waters on that form, and B3LYP-D4 relaxed the whole of the likeliest cluster in which the solute keeps its protons and ligands. Its vibrations are from one-sided differences of DFT's forces, less the potential's estimate of their anharmonic error. A solute X has the chemical potential of X(H₂O)₁₂, less that of (H₂O)₁₂ at a twelfth of the liquid's concentration. One minimum so stands for the liquid's many arrangements. Bound waters may come off as it relaxes, which leaves more than 12 outer ones, and those further ones are subtracted at water's own chemical potential. The solute's conformation isn't searched again among the waters, so it may keep an inner hydrogen bond that they would really open. A free ligand, or an ion with only water's ligands, usually has the mean of two or three independent searches. Any CCSD(T) value with outer waters is ωB97M-V's, plus what CCSD(T) changes in the reaction without them, in which each proton is for this counted as H₃O⁺ less H₂O. There is none if a species has another form among the waters.", "free_energies": "All methods share the terms for nuclear motion: a rigid rotor with B3LYP-D4's unscaled harmonic vibrations, from differences of its forces, with Grimme's free-rotor entropy for modes under about 100 cm⁻¹. Small imaginary wavenumbers, which waters' nearly free turns often give, count as real. The terms include the spin's multiplicity and the symmetry number, which for a complex and its clusters is that of its donors on the nearest ideal polyhedron, halved if it's chiral and its ligand isn't. A linear complex has the whole molecule's, if that is larger. Other forms, conformers and orbital degeneracy aren't counted. Solutes are at 1 mol/L, and water is the pure liquid.", "energies": "Final energies are single points by PySCF, in the def2-TZVPD basis with density fitting, in SMD's continuum of water at 25 °C, with SMD18's radii for Br and I and at least 2 Å for each metal. Elements past Kr have def2's scalar-relativistic core potentials, and there is no other relativity, no spin–orbit coupling and no counterpoise correction. The second continuum is C-PCM, with 1.2 times the van der Waals radii (1.32 Å for H, and at least 2.4 Å for metals) and no surface tensions. The values in a vacuum are on the same structures. There most ions with two or more negative charges don't bind their last electrons, which only the basis holds in. CCSD(T) is a composite estimate of its basis limit in a vacuum, with ωB97M-V's solvation energy added: Hartree–Fock in quadruple zeta, MP2's correlation extrapolated from triple and quadruple zeta (both by PySCF), and Psi4's DLPNO-CCSD(T) less its local MP2 in triple zeta, with its normal cut-offs, but for a tight one on pairs and looser ones on triples. The bases are jun-cc-pV(n+d)Z for H, B to F and Al to Cl, cc-pwCVnZ for the d block, and aug-cc-pwCVnZ less its highest diffuse shell for the heavier p block, with core potentials from Cu on. The d block's outer cores and the heavier p block's d shells are correlated, and other cores are frozen. On 14 small reactions of ours, the local approximation was 0.014 eV (0.6% of their mean size) from canonical CCSD(T) on average, and at most 0.04 eV (3%), and bound every complex a little too weakly.", "water": "With outer waters, a water molecule's chemical potential is the step from (H₂O)₁₂ to (H₂O)₁₃, by the means of about 16 searches of each. Without them, it's that of one molecule in the continuum, at 55.34 mol/L.", "protons": "With outer waters, the proton's chemical potential is calculated, as the step from (H₂O)₁₂ to H⁺(H₂O)₁₂. Without them it isn't calculated: its hydration free energy is −1112.5 kJ/mol, which Tissandier and colleagues derived from measurements (as given by Kelly, Cramer and Truhlar, J. Phys. Chem. B 111, 408).", "properties": "Charges, spins and Wiberg's bond orders are of ωB97M-V's orbitals in SMD, in intrinsic atomic orbitals that are built on the free atoms' Hartree–Fock orbitals. The frontier levels are that calculation's too, where the lowest empty one is often a diffuse state, and the dipole is about the centre of mass.", "tests": "Of 464 species that were searched again with twice the starts, 13 came out over 14 kJ/mol lower with outer waters, which is 2.5 powers of ten in a constant, and 13 as much higher. The largest fall was 25 kJ/mol. Of 925 searches of outer waters on ions that had several, 1 ended over 25 kJ/mol above their middle one, or the lower of two. Such a stray is left out, but wouldn't be noticed in a complex with a ligand, which nearly always has only one. In 189 reactions with no outer waters, ωB97M-V/def2-QZVPPD was 2.9 kJ/mol from the main method on average (4.2% of their free energies' mean size). In 189 reactions with no outer waters, ωB97M-V by Psi4 was 0.9 kJ/mol from the main method on average (1.3% of their free energies' mean size).", "runs": "The runs below include those on rival forms, whose warnings needn't apply to the forms that are used."}, "results": [{"model": "with 12 outer waters", "equation": "[Sb(OH)₆]⁻ + Cl⁻ + H⁺ ⇌ [SbCl(OH)₅]⁻ + H₂O", "known_error": "We found too few measured constants of this sort to check it. As a rough guide, this is the check of our binding constants. Against 553 binding constants that were measured, or follow from measured constants, ωB97M-V's values with 12 outer waters were 2.5 powers of ten off on average (50% of their mean size), with a mean error of +1.8.", "scatter": "Independent searches of one solute's outer waters scatter by about 6 kJ/mol, which here is a standard deviation of about 1.3 in the value.", "log₁₀ K of exchange": {"ωB97M-V": -0.1, "PBE0-D3(BJ)": -0.6, "r²SCAN-D4": -1.6, "CCSD(T)": 1.1}, "agreement": "The 4 methods differ in sign, and span 2.7. They share the structures and the model of the water, whose errors aren't in that spread."}, {"model": "with no outer waters", "equation": "[Sb(OH)₆]⁻ + Cl⁻ + H⁺ ⇌ [SbCl(OH)₅]⁻ + H₂O", "known_error": "We found too few measured constants of this sort to check it. As a rough guide, this is the check of our binding constants. Against 553 binding constants that were measured, or follow from measured constants, ωB97M-V's values with no outer waters were 9.3 powers of ten off on average (185% of their mean size), with a mean error of +9.3.", "log₁₀ K of exchange": {"ωB97M-V": 7.3, "PBE0-D3(BJ)": 11.1, "r²SCAN-D4": 9.7, "LC-ωPBE-D3(BJ)": 10.3, "CCSD(T)": 10.1}, "agreement": "The 5 methods agree in sign, and span 3.8, or 52% of ωB97M-V's value. They share the structures and the model of the water, whose errors aren't in that spread.", "in_another_continuum": {"ωB97M-V in C-PCM": 4.5}}], "free_energy's_parts_kJ_per_mol": {"ωB97M-V energy in a vacuum": -1461.9, "ωB97M-V SMD solvation": 270.8, "the protons' cited hydration": 1112.5, "B3LYP-D4 nuclear motion, with spin and symmetry": 37.2, "total with no outer waters": -41.4, "ωB97M-V change to the model with outer waters": 42.2, "total with 12 outer waters": 0.8}, "species": [{"species": "[Sb(OH)₆]⁻", "spin": "singlet", "coordination_number": 6, "shape": "octahedral", "bonds_to_the_centre": [{"donor": "OH", "B3LYP-D4_lengths_Å": [2.013, 2.02, 2.02, 2.02, 2.021, 2.027], "ωB97M-V_bond_orders": [0.57, 0.56, 0.56, 0.56, 0.56, 0.56]}], "ωB97M-V_charges_e": {"Sb": 2.39, "OH, on average": -0.56}, "most_positive_proton": {"on": "O", "ωB97M-V_charge_e": 0.393, "B3LYP-D4_bond_length_Å": 0.97}, "ωB97M-V_levels_eV": {"highest filled": -10.612, "lowest empty": 0.404}, "ωB97M-V_dipole_D": 3.66, "ωB97M-V_SMD_solvation_energy_kJ_per_mol": -309.4, "CCSD_T1_diagnostic": 0.0146, "B3LYP-D4_zero_point_energy_kJ_per_mol": 206.2, "B3LYP-D4_symmetric_stretch_of_the_bonds_to_the_centre_cm⁻¹": 555, "symmetry_number": 24, "searched": {"relaxations by the learned potential": 264, "constitutions ranked by DFT": 6, "forms that DFT began to relax": 5}, "its_clusters_with_outer_waters": [{"hydrogen_bonds_given_to_the_outer_waters": 6, "hydrogen_bonds_taken_from_them": 9, "ωB97M-V_charge_on_them_e": -0.35, "B3LYP-D4_bonds_to_the_centre_Å": {"OH": [2.006, 2.013, 2.022, 2.024, 2.035, 2.04]}, "ωB97M-V_chemical_potential_less_that_with_no_outer_waters_kJ_per_mol": 4.0}, {"hydrogen_bonds_given_to_the_outer_waters": 6, "hydrogen_bonds_taken_from_them": 9, "ωB97M-V_charge_on_them_e": -0.33, "B3LYP-D4_bonds_to_the_centre_Å": {"OH": [2.011, 2.015, 2.018, 2.019, 2.023, 2.037]}, "ωB97M-V_chemical_potential_less_that_with_no_outer_waters_kJ_per_mol": 5.3}, {"hydrogen_bonds_given_to_the_outer_waters": 6, "hydrogen_bonds_taken_from_them": 8, "ωB97M-V_charge_on_them_e": -0.3, "B3LYP-D4_bonds_to_the_centre_Å": {"OH": [2.009, 2.017, 2.018, 2.019, 2.029, 2.043]}, "ωB97M-V_chemical_potential_less_that_with_no_outer_waters_kJ_per_mol": 5.3}]}, {"species": "Cl⁻", "spin": "singlet", "ωB97M-V_most_negative_donor's_charge_e": -1.0, "ωB97M-V_levels_eV": {"highest filled": -8.9, "lowest empty": 2.17}, "ωB97M-V_dipole_D": 0.0, "ωB97M-V_SMD_solvation_energy_kJ_per_mol": -269.7, "CCSD_T1_diagnostic": 0.0066, "B3LYP-D4_zero_point_energy_kJ_per_mol": 0.0, "symmetry_number": 1, "its_clusters_with_outer_waters": [{"hydrogen_bonds_given_to_the_outer_waters": 0, "hydrogen_bonds_taken_from_them": 4, "ωB97M-V_charge_on_them_e": -0.25, "ωB97M-V_chemical_potential_less_that_with_no_outer_waters_kJ_per_mol": -32.2}, {"hydrogen_bonds_given_to_the_outer_waters": 0, "hydrogen_bonds_taken_from_them": 4, "ωB97M-V_charge_on_them_e": -0.27, "ωB97M-V_chemical_potential_less_that_with_no_outer_waters_kJ_per_mol": -30.5}, {"hydrogen_bonds_given_to_the_outer_waters": 0, "hydrogen_bonds_taken_from_them": 4, "ωB97M-V_charge_on_them_e": -0.26, "ωB97M-V_chemical_potential_less_that_with_no_outer_waters_kJ_per_mol": -31.9}]}, {"species": "[SbCl(OH)₅]⁻", "spin": "singlet", "coordination_number": 6, "shape": "octahedral", "opposite_each_other": ["Cl and OH", "OH and OH", "OH and OH"], "bonds_to_the_centre": [{"donor": "Cl", "B3LYP-D4_lengths_Å": [2.509], "ωB97M-V_bond_orders": [0.52]}, {"donor": "OH", "B3LYP-D4_lengths_Å": [1.995, 2.002, 2.008, 2.018, 2.019], "ωB97M-V_bond_orders": [0.59, 0.59, 0.58, 0.58, 0.57]}], "ωB97M-V_charges_e": {"Sb": 2.28, "Cl": -0.56, "OH, on average": -0.54}, "most_positive_proton": {"on": "O", "ωB97M-V_charge_e": 0.398, "B3LYP-D4_bond_length_Å": 0.971}, "ωB97M-V_levels_eV": {"highest filled": -10.464, "lowest empty": 0.125}, "ωB97M-V_dipole_D": 4.48, "ωB97M-V_SMD_solvation_energy_kJ_per_mol": -277.5, "CCSD_T1_diagnostic": 0.0142, "B3LYP-D4_zero_point_energy_kJ_per_mol": 174.2, "symmetry_number": 4, "searched": {"relaxations by the learned potential": 132, "constitutions ranked by DFT": 4, "forms that DFT began to relax": 7}, "B3LYP-D4_harmonic_wavenumbers_cm⁻¹": "59 120 134 148 160 190 198 208 212 226 251 255 263 265 268 495 527 551 559 570 886 911 917 926 962 3767 3769 3775 3775 3778", "B3LYP-D4_atoms_Å": "Sb 0.000 0.000 0.000; Cl 2.446 0.558 0.001; O -0.086 0.096 1.998; O -0.452 1.953 0.118; O 0.539 -1.945 0.052; O 0.016 0.068 -2.017; O -1.909 -0.575 -0.062; H 0.163 -0.765 2.370; H -0.475 2.326 -0.778; H 1.507 -2.021 0.031; H 0.914 0.247 -2.343; H -2.177 -0.769 -0.975", "its_clusters_with_outer_waters": [{"hydrogen_bonds_given_to_the_outer_waters": 5, "hydrogen_bonds_taken_from_them": 8, "ωB97M-V_charge_on_them_e": -0.28, "B3LYP-D4_bonds_to_the_centre_Å": {"Cl": [2.467], "OH": [1.999, 2.002, 2.017, 2.019, 2.034]}, "ωB97M-V_chemical_potential_less_that_with_no_outer_waters_kJ_per_mol": 13.5}], "the_first_cluster's_B3LYP-D4_atoms_Å": "Sb 0.000 0.000 0.000; Cl 1.933 1.533 0.003; O 0.012 0.107 2.016; O -1.236 1.575 0.034; O 1.272 -1.564 -0.048; O -0.077 0.029 -1.997; O -1.569 -1.289 0.127; H -0.191 -0.777 2.388; H -1.272 2.005 -0.849; H 1.444 -1.954 0.855; H 0.467 -0.658 -2.457; H -1.454 -2.010 -0.519; O -0.118 -3.417 -1.505; H -0.002 -4.336 -1.221; H 0.457 -2.878 -0.907; O 3.170 -1.306 4.034; H 3.077 -1.590 4.956; H 2.735 -0.416 3.993; O -1.079 -2.545 2.614; H -1.772 -2.142 3.189; H -1.342 -2.275 1.706; O -1.060 2.445 -2.681; H -0.668 1.537 -2.659; H -1.897 2.347 -3.158; O 1.289 -1.914 -3.434; H 2.146 -1.854 -2.953; H 0.807 -2.622 -2.958; O 3.430 -1.567 -1.682; H 3.938 -2.368 -1.487; H 2.708 -1.546 -1.003; O 1.671 -2.843 2.299; H 0.737 -2.796 2.594; H 2.185 -2.306 2.949; O -3.601 1.784 1.372; H -2.768 1.741 0.840; H -3.941 0.865 1.319; O -1.944 1.345 3.579; H -1.206 0.994 3.030; H -2.605 1.618 2.902; O 1.905 1.095 3.693; H 1.400 1.377 4.471; H 1.221 0.793 3.042; O -4.036 -0.979 1.224; H -3.175 -1.129 0.755; H -4.705 -1.462 0.718; O -3.139 -1.178 3.874; H -3.608 -1.178 3.011; H -2.724 -0.284 3.901"}], "run_times": ["a search by a learned potential (OrbMol-v2, with a cheap continuum), with single points by B3LYP-D4 in C-PCM water in PySCF, 2 runs (3 to 13 atoms): 18 to 80 s each on 8 vCPUs (AMD EPYC).", "relaxation of the likeliest forms by B3LYP-D4 in C-PCM water, in PySCF, 2 runs (12 to 13 atoms): 206 to 234 s each on 8 vCPUs (AMD EPYC, Intel Xeon).", "a search by a learned potential (OrbMol-v2, with a cheap continuum), with single points and forces by B3LYP-D4 in C-PCM water in PySCF, 2 runs (12 to 13 atoms): 68 to 129 s each on 8 vCPUs (AMD EPYC, Intel Xeon).", "relaxation of the likeliest forms by B3LYP-D4 in C-PCM water, in PySCF (3 atoms): 17 s on 4 vCPUs (AMD EPYC).", "vibrations by B3LYP-D4 in C-PCM water, in PySCF (3 atoms): 5 s on 4 vCPUs (AMD EPYC).", "def2-TZVPD single points in PySCF, in four functionals in SMD water, and in ωB97M-V also in C-PCM and a vacuum, 10 runs (1 to 13 atoms): 9 to 233 s each on 4 vCPUs (AMD EPYC, Intel Xeon).", "vibrations by B3LYP-D4 in C-PCM water, in PySCF, 2 runs (12 to 13 atoms): 116 to 135 s each on 16 vCPUs (AMD EPYC, Intel Xeon).", "a search of outer waters by a learned potential (OrbMol-v2, with a cheap continuum), 7 runs (37 to 49 atoms): 419 to 849 s each on 32 vCPUs (AMD EPYC).", "relaxation with outer waters by B3LYP-D4 in C-PCM water, in PySCF, 7 runs (37 to 49 atoms): 310 to 770 s each on 16 vCPUs (AMD EPYC, Intel Xeon).", "vibrations with outer waters by B3LYP-D4 in C-PCM water, in PySCF, 11 runs (37 to 49 atoms): 642 to 2,134 s each on 32 vCPUs (AMD EPYC).", "def2-TZVPD single points in PySCF, in three functionals in SMD water, 4 runs (48 to 49 atoms): 741 to 889 s each on 16 vCPUs (AMD EPYC, Intel Xeon).", "single point by B3LYP-D4 in C-PCM water, in PySCF (1 atoms): 11 s on 4 vCPUs (AMD EPYC).", "def2-TZVPD single points in PySCF, in three functionals in SMD water, 3 runs (37 atoms): 535 to 639 s each on 8 vCPUs (AMD EPYC, Intel Xeon)."]}